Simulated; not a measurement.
{"formula": "MnCu2Zn", "space_group": "Fm-3m", "property": "magnetocrystalline anisotropy and orbital moments", "method": {"name": "r²SCAN with spin–orbit coupling, by second variation with a local stand-in for r²SCAN's exchange–correlation kernel in the spins' response", "program": "dft", "known_error": "We haven't tested its orbital moments against measurements."}, "notes": ["Orbital moments are means over a site's atoms, within atomic spheres, in second variation, and positive where parallel to the atom's spin.", "The finest k-mesh has 729 points, with 42 empty bands and a smearing of 0.1 eV.", "The remaining notes are on the crystal's structure and ground state.", "r²SCAN can give a metal moments that are too large, or that the real one lacks, and can choose the wrong order."], "structure": {"cell": {"a": 5.889}, "sites": [["Mn", "4a", 0, 0, 0], ["Cu", "8c", 0.25, 0.25, 0.25], ["Zn", "4b", 0.5, 0.5, 0.5]], "relaxed_in": "r²SCAN", "starting_structure": "a calculated one from the Alexandria database"}, "values": {"anisotropy_constant_MJ_per_m3": null, "spin_magnetisation_T": 0.9, "orbital_moments_μB": {"spins along a": {"Mn": 0.005, "Cu": 0.005}}}, "ground_state": {"method": "r²SCAN", "program": "dft", "energy_above_hull_meV_per_atom": 27, "magnetic_order": "ferromagnetic"}, "notes_on_the_results": {"notes": ["Spin–orbit coupling is added to the collinear state by second variation. In r²SCAN the spin moments within atomic spheres are Mn 3.84, Cu 0.06, Zn −0.05 μB.", "The crystal and its order are cubic, so to second order in the coupling no direction is favoured. The fourth-order constant that is left isn't calculated. In a metal it is usually some hundredths of a MJ/m³, but can be much more where an atom has a large orbital moment."]}, "run_times": {"this_property": ["r²SCAN single point with force-theorem magnetic anisotropy (4 atoms, 9×9×9 k-mesh, spin-polarised): 15 s on 4 vCPUs (AMD EPYC)."]}}